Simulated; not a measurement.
{"material": "amorphous SiO₂/largely crystalline HfO₂ with an oxide layer of 50% Tb and 50% Tm", "family": "dipole layers between amorphous silica and largely crystalline hafnia", "design": {"dopant": "Tb", "codopant": "Tm", "share": 50}, "added_cations_1e14_per_cm2": {"Tb": 3.63, "Tm": 3.63}, "method": "Learned potentials made this structure. NEP89 quenched the two films, and PET-MAD relaxed them, and then, with every mass set to 25 u, melted the middle of the stack at 5000 K, held it at 3200 K for 4.5 ps, cooled it to 1400 K in 9 ps and then to 100 K, and relaxed it. r²SCAN in our DFT code at 500 eV (PAW, Γ point, dipole correction) then relaxed it for up to 12 steps, towards 0.12 eV/Å. Atoms tagged 0 stayed where the potentials put them, and those tagged 2 moved as one body. The undoped stacks' and crystalline oxides' values were calculated beforehand in our DFT code, with the same PAW files. A threshold shift is the vacuum step of a blank, which is the same stack with a layer of HfO₂, less this stack's. The learned potential is poor for open 4f shells, so it melted Y in place of Tb, and only the DFT relaxation tells the two apart. There Tb is trivalent, with its 4f electrons held in the core, so their levels are left out of the gap. The learned potential is poor for open 4f shells, so it melted Lu in place of Tm, and only the DFT relaxation tells the two apart. There Tm is trivalent, with its 4f electrons held in the core, so their levels are left out of the gap.", "check_against_measurements": "This method missed its check: for six elements, differences between mean shifts were 0.32 V off, where 0.25 was allowed and predicting no change gives 0.44. That supports a large change's direction, and not its size. The other quantities are unchecked. No measured shift was compared for Tb. No measured shift was compared for Tm.", "limits": "There is no silicon channel, gate metal or fixed charge, and the layer was put at the interface by hand. The potentials have no explicit long-range electrostatics. PET-MAD's energies favour large dipoles more than r²SCAN's do, so it probably exaggerates differences between layers. The slab's free faces can set its gap. The melt's height is fixed by an assumed volume for each oxide, which the added thickness mostly repeats.", "note": "This is one small glass. Its step scatters from glass to glass by 0.6 to 1.2 V, depending on the layer, so only the mean of many is a prediction. A state's shares are as our DFT code divides it among the atoms, and another division would give other shares.", "caution": "Some of these results are doubtful; see the notes after them.", "zero_of_the_shifts": "The blank only adds HfO₂ to HfO₂, which should shift nothing, yet its vacuum step lies 0.26 ± 0.05 V from that of the stack with no layer, for an unknown cause. So the zero of these shifts is unsure by about that much, and those from the blank were mostly more negative than the measured ones.", "threshold_shift_of_all_cells_V": {"mean": -0.295, "standard_error": 0.077, "cells": 128, "mean_from_the_stack_with_no_layer": -0.03}, "r2SCAN": {"vacuum_step_hafnia_less_silica_eV": -1.587, "slab_gap_eV": 3.555, "highest_filled_state_shares": {"Si": 0.0, "O": 0.94, "Hf": 0.02, "Tm": 0.01, "Tb": 0.02}, "lowest_empty_state_shares": {"Si": 0.0, "O": 0.42, "Hf": 0.58, "Tm": 0.01, "Tb": 0.0}, "threshold_shift_V": 0.735, "largest_force_left_eV_per_angstrom": 0.063, "dopants": {"Tb": {"effective_coordination_number": 5.98, "oxygen_bond_angstrom": 2.303, "share_of_its_oxygens_on_Si": 0.26, "share_of_its_oxygens_on_Hf": 0.58}, "Tm": {"effective_coordination_number": 4.87, "oxygen_bond_angstrom": 2.176, "share_of_its_oxygens_on_Si": 0.41, "share_of_its_oxygens_on_Hf": 0.47}}, "Si_O_Si_bridges": 44, "oxygens_on_one_Si": 8, "O_O_bonds": 0}, "structure_from_the_learned_potentials": {"cell_angstrom": [10.5, 10.5, 29.0], "elements": "Si O Si O O O O O O Si O O O O Si Si O Si O Si O O O O Si O Si Si O O Si O O Si Si Si O O O Si O Si O O O Si Si Si Si O O O O O O O O O O O Si Si O O Si O O Si O O O O O O O Hf Hf O O Hf O O O Hf O O Hf O Hf O O Hf O Hf O O Hf Hf O O Hf O O Hf O O O O Hf Hf Hf O O O O O Hf O Hf O O O O O O O O Hf Hf O O O Hf Hf Hf O O O O O O Hf Hf O Tm O Tb Tm Tb O Tb O O O O Tm O O O Tm O Tb O O", "tags": "00010100001101010001111001111001111101100101001000011001000111011110001111212111112121212121211111221211212122221112212222211211122122121222122211111111111111111111", "positions_angstrom": [[9.522, 5.212, 6.312], [1.116, 10.161, 7.522], [8.882, 2.516, 6.305], [1.502, 9.973, 11.602], [2.77, 6.05, 5.48], [8.211, 2.898, 12.305], [8.828, 3.955, 5.528], [6.67, 3.954, 8.878], [2.35, 8.626, 5.597], [1.227, 9.735, 5.933], [0.462, 7.525, 12.393], [9.039, 5.846, 12.802], [7.623, 1.512, 6.038], [4.692, 8.291, 9.97], [9.323, 7.994, 6.252], [3.381, 4.417, 9.079], [2.025, 3.406, 5.217], [4.542, 7.228, 8.763], [2.175, 1.933, 7.268], [2.704, 0.497, 11.169], [8.679, 1.475, 10.325], [0.2, 1.313, 9.002], [2.604, 1.994, 11.756], [5.944, 7.46, 7.944], [6.15, 8.318, 6.564], [4.082, 10.269, 11.594], [9.329, 7.249, 12.047], [10.077, 8.052, 9.361], [2.744, 0.613, 9.542], [8.635, 5.38, 7.68], [1.447, 2.0, 5.81], [6.78, 0.853, 13.311], [6.085, 2.19, 10.911], [5.369, 7.416, 13.98], [9.211, 2.854, 11.056], [1.797, 3.42, 11.588], [1.71, 0.561, 5.09], [4.28, 3.111, 9.314], [3.828, 5.344, 16.014], [3.375, 7.465, 6.048], [9.518, 6.581, 5.469], [6.722, 2.233, 12.443], [7.717, 8.217, 6.144], [4.235, 5.768, 9.407], [3.365, 7.484, 7.673], [2.111, 4.739, 6.193], [1.493, 8.327, 11.435], [8.258, 4.146, 8.655], [6.875, 0.624, 7.204], [3.033, 4.495, 7.489], [9.944, 7.774, 7.758], [5.989, 3.287, 13.453], [0.225, 3.0, 11.609], [5.924, 9.937, 6.656], [8.842, 2.826, 7.903], [9.633, 9.549, 9.76], [4.935, 7.755, 5.593], [0.576, 4.932, 6.692], [10.242, 9.147, 5.563], [1.136, 7.954, 9.88], [9.261, 0.488, 9.176], [5.807, 2.644, 9.371], [5.98, 1.523, 8.197], [9.244, 7.101, 10.392], [4.345, 8.667, 11.499], [9.002, 4.133, 10.076], [8.564, 8.536, 12.586], [1.67, 0.915, 8.42], [10.326, 1.927, 5.933], [8.086, 10.448, 8.049], [2.172, 4.182, 10.17], [2.981, 7.842, 11.842], [8.992, 9.074, 15.836], [9.336, 6.341, 15.402], [1.408, 4.712, 23.906], [10.263, 7.681, 16.473], [8.414, 6.157, 22.376], [6.204, 6.207, 18.013], [6.63, 9.1, 18.901], [10.332, 7.474, 19.739], [9.844, 8.874, 18.325], [1.418, 1.413, 20.057], [6.656, 2.321, 21.9], [9.888, 2.393, 19.75], [1.402, 2.268, 23.843], [3.956, 8.505, 18.182], [3.157, 3.564, 23.482], [1.424, 6.298, 20.301], [6.658, 3.571, 23.486], [3.174, 0.775, 18.137], [4.911, 9.962, 23.902], [3.328, 2.221, 19.68], [10.155, 7.564, 21.885], [3.052, 7.464, 19.756], [8.273, 3.562, 19.558], [1.584, 8.764, 16.815], [1.085, 10.302, 18.16], [3.116, 7.411, 16.45], [6.661, 10.291, 22.089], [8.414, 9.969, 23.9], [6.732, 2.395, 19.783], [3.161, 5.035, 22.09], [6.222, 3.945, 16.281], [5.068, 10.251, 18.151], [10.158, 10.29, 22.079], [8.218, 1.105, 15.827], [3.156, 2.314, 21.894], [0.021, 6.359, 18.067], [4.912, 0.905, 22.38], [10.161, 8.818, 23.468], [1.409, 0.902, 22.368], [10.15, 2.318, 21.888], [5.055, 3.54, 19.374], [6.766, 7.653, 14.744], [8.47, 6.693, 20.181], [8.41, 2.276, 23.852], [4.912, 6.153, 22.379], [9.875, 0.995, 18.276], [3.163, 8.816, 23.472], [6.672, 7.569, 21.894], [3.165, 7.562, 21.89], [3.163, 10.287, 22.082], [4.905, 4.714, 23.91], [1.534, 8.858, 19.683], [4.86, 0.983, 20.192], [1.411, 7.521, 23.838], [2.927, 3.484, 18.058], [1.428, 4.901, 17.463], [6.631, 7.259, 19.608], [8.421, 7.525, 23.851], [6.66, 5.042, 22.097], [1.272, 3.733, 15.796], [8.409, 0.909, 22.374], [1.41, 6.148, 22.372], [4.995, 4.735, 17.589], [4.904, 2.271, 23.856], [0.172, 3.549, 18.252], [4.916, 7.522, 23.849], [8.41, 4.719, 23.907], [10.16, 5.036, 22.086], [4.856, 6.608, 20.309], [6.666, 8.819, 23.478], [10.157, 3.565, 23.478], [1.412, 9.962, 23.893], [4.064, 4.238, 14.089], [4.082, 7.909, 14.835], [8.158, 10.245, 17.535], [7.72, 9.494, 14.167], [9.87, 2.416, 16.29], [5.393, 5.84, 13.638], [7.553, 5.307, 14.526], [1.406, 6.412, 15.818], [6.505, 1.34, 18.116], [9.182, 3.817, 14.812], [4.069, 2.328, 15.031], [2.621, 2.115, 16.387], [1.013, 0.852, 16.389], [5.678, 10.253, 16.329], [5.46, 8.299, 12.59], [0.215, 5.124, 14.211], [2.972, 6.16, 18.188], [6.203, 1.838, 15.414], [2.132, 4.314, 12.907], [8.337, 1.09, 20.318]]}, "structure_after_r2SCAN": {"cell_angstrom": [10.5, 10.5, 29.0], "elements": "Si O Si O O O O O O Si O O O O Si Si O Si O Si O O O O Si O Si Si O O Si O O Si Si Si O O O Si O Si O O O Si Si Si Si O O O O O O O O O O O Si Si O O Si O O Si O O O O O O O Hf Hf O O Hf O O O Hf O O Hf O Hf O O Hf O Hf O O Hf Hf O O Hf O O Hf O O O O Hf Hf Hf O O O O O Hf O Hf O O O O O O O O Hf Hf O O O Hf Hf Hf O O O O O O Hf Hf O Tm O Tb Tm Tb O Tb O O O O Tm O O O Tm O Tb O O", "tags": "00010100001101010001111001111001111101100101001000011001000111011110001111212111112121212121211111221211212122221112212222211211122122121222122211111111111111111111", "positions_angstrom": [[9.522, 5.212, 6.312], [1.116, 10.161, 7.522], [8.882, 2.516, 6.305], [1.457, 9.984, 11.606], [2.77, 6.05, 5.48], [8.119, 2.895, 12.246], [8.828, 3.955, 5.528], [6.67, 3.954, 8.878], [2.35, 8.626, 5.597], [1.227, 9.735, 5.933], [0.395, 7.521, 12.35], [8.961, 5.76, 12.625], [7.623, 1.512, 6.038], [4.671, 8.319, 9.948], [9.323, 7.994, 6.252], [3.358, 4.431, 9.069], [2.025, 3.406, 5.217], [4.542, 7.228, 8.763], [2.175, 1.933, 7.268], [2.659, 0.501, 11.16], [8.657, 1.458, 10.309], [0.199, 1.309, 9.007], [2.539, 2.01, 11.713], [5.944, 7.46, 7.944], [6.15, 8.318, 6.564], [4.043, 10.304, 11.599], [9.276, 7.195, 11.956], [10.087, 8.057, 9.344], [2.74, 0.594, 9.536], [8.635, 5.38, 7.68], [1.447, 2.0, 5.81], [6.638, 0.813, 13.17], [6.026, 2.156, 10.846], [5.224, 7.331, 13.845], [9.154, 2.843, 11.035], [1.721, 3.417, 11.503], [1.71, 0.561, 5.09], [4.255, 3.129, 9.3], [3.675, 5.283, 15.782], [3.375, 7.465, 6.048], [9.518, 6.581, 5.469], [6.641, 2.207, 12.359], [7.717, 8.217, 6.144], [4.217, 5.776, 9.422], [3.365, 7.484, 7.673], [2.111, 4.739, 6.193], [1.456, 8.336, 11.43], [8.258, 4.146, 8.655], [6.875, 0.624, 7.204], [3.033, 4.495, 7.489], [9.944, 7.774, 7.758], [5.915, 3.271, 13.357], [0.156, 2.985, 11.622], [5.924, 9.937, 6.656], [8.842, 2.826, 7.903], [9.636, 9.545, 9.764], [4.935, 7.755, 5.593], [0.576, 4.932, 6.692], [10.242, 9.147, 5.563], [1.141, 7.968, 9.867], [9.258, 0.477, 9.171], [5.779, 2.658, 9.332], [5.98, 1.523, 8.197], [9.239, 7.069, 10.308], [4.311, 8.709, 11.468], [9.005, 4.132, 10.067], [8.455, 8.442, 12.495], [1.67, 0.915, 8.42], [10.326, 1.927, 5.933], [8.086, 10.448, 8.049], [2.097, 4.165, 10.091], [2.955, 7.874, 11.822], [8.754, 8.916, 15.668], [9.158, 6.192, 15.198], [1.154, 4.636, 23.643], [10.05, 7.542, 16.246], [8.159, 6.082, 22.113], [5.985, 6.111, 17.792], [6.366, 9.0, 18.679], [10.088, 7.341, 19.483], [9.626, 8.741, 18.106], [1.18, 1.315, 19.838], [6.402, 2.246, 21.637], [9.656, 2.26, 19.493], [1.147, 2.193, 23.58], [3.72, 8.375, 17.922], [2.902, 3.489, 23.219], [1.188, 6.177, 20.048], [6.404, 3.496, 23.224], [2.931, 0.653, 17.897], [4.657, 9.887, 23.64], [3.087, 2.111, 19.425], [9.9, 7.488, 21.622], [2.809, 7.342, 19.496], [8.038, 3.419, 19.247], [1.357, 8.624, 16.569], [0.873, 10.158, 17.893], [2.902, 7.279, 16.211], [6.407, 10.216, 21.826], [8.159, 9.894, 23.638], [6.491, 2.282, 19.506], [2.907, 4.96, 21.828], [5.995, 3.839, 16.116], [4.822, 10.12, 17.879], [9.903, 10.215, 21.816], [8.026, 0.909, 15.6], [2.901, 2.239, 21.632], [-0.196, 6.22, 17.832], [4.657, 0.83, 22.118], [9.906, 8.742, 23.206], [1.154, 0.827, 22.105], [9.895, 2.242, 21.626], [4.819, 3.443, 19.163], [6.595, 7.484, 14.663], [8.218, 6.58, 19.928], [8.155, 2.2, 23.589], [4.657, 6.078, 22.116], [9.668, 0.856, 18.043], [2.908, 8.741, 23.21], [6.417, 7.494, 21.631], [2.91, 7.487, 21.627], [2.908, 10.212, 21.819], [4.651, 4.639, 23.648], [1.311, 8.732, 19.425], [4.621, 0.886, 19.937], [1.156, 7.446, 23.575], [2.72, 3.36, 17.794], [1.206, 4.762, 17.23], [6.383, 7.164, 19.375], [8.166, 7.45, 23.588], [6.406, 4.966, 21.834], [1.09, 3.587, 15.565], [8.154, 0.834, 22.111], [1.156, 6.073, 22.109], [4.772, 4.641, 17.391], [4.649, 2.196, 23.593], [-0.029, 3.408, 18.022], [4.662, 7.446, 23.586], [8.156, 4.644, 23.644], [9.905, 4.96, 21.824], [4.609, 6.499, 20.056], [6.412, 8.744, 23.216], [9.902, 3.49, 23.215], [1.157, 9.887, 23.63], [3.95, 4.183, 13.912], [3.9, 7.819, 14.637], [7.942, 10.102, 17.363], [7.477, 9.395, 14.014], [9.662, 2.253, 16.058], [5.218, 5.806, 13.343], [7.382, 5.183, 14.287], [1.21, 6.26, 15.588], [6.238, 1.238, 17.822], [9.0, 3.695, 14.629], [3.886, 2.228, 14.768], [2.423, 1.963, 16.109], [0.797, 0.693, 16.129], [5.42, 10.118, 16.068], [5.44, 8.363, 12.563], [0.062, 4.983, 14.027], [2.742, 6.02, 17.948], [6.009, 1.735, 15.276], [2.042, 4.349, 12.783], [8.076, 0.968, 20.046]]}, "notes_on_the_results": {"known_limit": "Where our DFT code holds a lanthanide's 4f shell in the core, it uses pslibrary's PAW files with an added f projector. That projector was set by agreement with VASP, so a repeat in VASP isn't wholly independent. "}, "run_times": ["melt and quench of 2 cells with the learned potential PET-MAD, 64 runs (164 atoms): 1,967 to 5,433 s each on 4 vCPUs (AMD EPYC, Intel Xeon).", "r²SCAN relaxation in our DFT code, 128 runs (164 atoms): 155 to 978 s each on 16 vCPUs (AMD EPYC, Intel Xeon).", "HSE06 single point in our DFT code, 4 runs (164 atoms): 608 to 1,750 s each on 16 vCPUs (AMD EPYC, Intel Xeon)."]}